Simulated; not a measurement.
{"formula": "MgCd4O5", "space_group": "I-4", "property": "band gap under pressure", "method": {"name": "r²SCAN, from cells of slightly less and more volume with the shape and atoms relaxed, at 0 K", "program": "dft", "known_error": "In our tests of r²SCAN on nine mostly stiff crystals without moments, the gap's dE/d ln V was on average 1.0 eV from the measured one and its dE/dP 7 meV per GPa, though a soft crystal's error per GPa can be many times that."}, "notes": ["The remaining notes are on the crystal's structure and ground state.", "Another structure of this formula, one from Alexandria in space group I4/m, lies 56 meV per atom below the crystal.", "The gap of an oxide of Zn, Cd, In or tetravalent Sn in r²SCAN is often half the real one."], "caution": "Some of these results are doubtful; see the notes after them.", "structure": {"cell": {"a": 7.83, "c": 4.981}, "sites": [["Mg", "2a", 0, 0, 0], ["Cd", "8g", 0.1029, 0.2948, 0.5019], ["O", "2c", 0, 0.5, 0.25], ["O", "8g", 0.0898, 0.8146, 0.7725]], "relaxed_in": "r²SCAN", "starting_structure": "a calculated one, made by putting other elements into a structure from the Materials Project or the Crystallography Open Database and relaxing it with the learned potential PET-OMat"}, "values": {"gap_slope_with_pressure_meV_per_GPa": 5.1, "gap_slope_with_log_volume_eV": -0.56, "least_direct_gap_slope_with_log_volume_eV": -0.56, "hydrostatic_bulk_modulus_GPa": 111}, "ground_state": {"method": "r²SCAN", "program": "dft", "energy_above_hull_meV_per_atom": 102, "band_gap_eV": 0.68, "magnetic_order": "none"}, "notes_on_the_results": {"notes": ["With 2% less and more volume (steps of 0.02 in ln V), and the shape and atoms relaxed, the pressure changes by +2.31 and −2.12 GPa, which is a bulk modulus of 111 GPa. Each 1% of volume changes a by 0.36% and c by 0.29%.", "The r²SCAN gap changes by +11 meV when squeezed and by −12 meV when stretched, so dE/d ln V is −0.56 eV and dE/dP is 5.1 meV per GPa.", "The gap stays direct, so the least direct gap has nearly the same slope.", "A slope of under 1 eV in the volume is within the method's error, so even its sign is unsure."]}, "run_times": {"this_property": ["r²SCAN relaxation in a fixed cell, 5 runs (10 atoms, 256 k-points): from 8 s (1 step) to 11 s (3 steps) on 16 vCPUs (AMD EPYC), summing to 46 s.", "r²SCAN single point with band energies, 3 runs (10 atoms, 160 k-points): from 11 s (bands at 37 k-points) to 13 s (bands at 36 k-points) on 4 vCPUs (AMD EPYC), summing to 35 s.", "Together these used 15 vCPU-minutes."]}}